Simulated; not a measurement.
{"formula": "BaCu6Si2", "space_group": "P4/mmm", "property": "band gap", "method": {"name": "HSE06, without phonons or spin–orbit coupling", "program": "dft", "known_error": "In our tests HSE06 closed several narrow gaps, of up to 0.3 eV, and an optical one of 0.75 eV. A zero can also be false where the real crystal has a lower symmetry."}, "values": {"band_gap_eV": 0.0}, "structure": {"cell": {"a": 4.127, "c": 8.785}, "sites": [["Ba", "1a", 0, 0, 0], ["Cu", "1b", 0, 0, 0.5], ["Cu", "1d", 0.5, 0.5, 0.5], ["Cu", "4i", 0, 0.5, 0.3396], ["Si", "2h", 0.5, 0.5, 0.2166]], "relaxed_in": "r²SCAN", "starting_structure": "a calculated one from the Alexandria database"}, "ground_state": {"method": "r²SCAN", "program": "dft", "energy_above_hull_meV_per_atom": 74, "band_gap_eV": 0.0, "magnetic_order": "none"}, "run_times": {"this_property": ["HSE06 single point with band energies (9 atoms, 147 k-points, bands at 6 k-points): 12 s on 16 vCPUs (AMD EPYC)."]}}